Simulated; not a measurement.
{"formula": "Co3InSnS2", "space_group": "R-3m", "property": "point defect", "of": {"defect": "In vacancy"}, "method": {"name": "HSE06 supercell at one k-point, with the atoms held where r²SCAN left them after a search in PBEsol, and corrected for its size", "program": "VASP 6.6.1, with our DFT code for the band gap and the permittivities, and pydefect 0.10.1 for the correction", "known_error": "This sort of defect wasn't checked systematically, but donors' levels deeper than 0.1 eV were 0.3 eV from measured ones on average, and anion vacancies' 0.5 eV."}, "notes": ["Charges from +3 to −3 were calculated, in a supercell of 56 atoms whose images lie 10.5 Å apart. There, at one mean-value k-point, away from Γ, VASP relaxed eleven defect structures with PBEsol, and then, with r²SCAN, the best at each charge that the defect held. A relaxation stops, often at its first step in the second functional, once it is predicted to gain under 4 meV more in the first or 8 meV in the second, and that gain is counted. One that runs out of steps may have up to 50 meV left. The size correction (after Kumagai and Oba) uses a static permittivity of 51 to 52 by axis.", "The remaining notes are on the crystal's structure and ground state.", "r²SCAN puts the magnetic metals Cr, Fe and Co too low in energy beside many of their compounds, so this crystal's energy above the hull may be too high."], "caution": "Some of these results are doubtful; see the notes after them.", "structure": {"cell": {"a": 5.252, "c": 13.528}, "sites": [["Co", "9d", 0.5, 0, 0.5], ["In", "3a", 0, 0, 0], ["Sn", "3b", 0, 0, 0.5], ["S", "6c", 0, 0, 0.279]], "relaxed_in": "r²SCAN", "starting_structure": "a calculated one from the Materials Project"}, "values": {"stable_charges": null, "transition_levels": null}, "ground_state": {"method": "r²SCAN", "program": "our DFT code", "energy_above_hull_meV_per_atom": 34, "magnetic_order": "none"}, "notes_on_the_results": {"notes": ["VASP then ran HSE06 on two of the defect's structures and on the perfect cell, with the atoms held. Those are the states that were stable in r²SCAN or might become so, and the hybrid hasn't tested any other charge. The valence-band top is the perfect cell's highest level, moved by r²SCAN's step from its k-point to the true top, and the gap of 0.7 eV is HSE06's by our DFT code. These values leave out spin–orbit coupling, which hardly changes the ground state's gap.", "Its levels in HSE06 aren't settled, since not every run finished soundly.", "Counting from the valence-band top, the study from r²SCAN's energies, in the same gap, has (0/−1) shallow, under 0.01 eV from the valence-band top by a hydrogen-like model; (−1/−2) shallow, about 0.019 eV from the valence-band top by a hydrogen-like model; (−2/−3) shallow, about 0.044 eV from the valence-band top by a hydrogen-like model.", "These further numbers aren't settled. HSE06 has only a state at a charge of −3, and so no level.", "The remaining notes are on the crystal's structure and ground state.", "In r²SCAN, a gap as narrow as this crystal's is often half the real one, or less."]}, "run_times": {"this_property": ["Our DFT code, r²SCAN single point (7 atoms, 108 k-points): 7 s on 4 vCPUs (AMD EPYC).", "Our DFT code, HSE06 single point with band energies, 2 runs (7 atoms, 5×5×5 k-mesh): 35 s (bands at 3 k-points) and 49 s (bands at 5 k-points) on 16 vCPUs (AMD EPYC).", "Our DFT code, HSE06 single point (7 atoms, 5×5×5 k-mesh): 21 s on 16 vCPUs (AMD EPYC).", "Our DFT code, r²SCAN single point with band energies (7 atoms, 6×6×6 k-mesh, bands at 4 k-points): 7 s on 4 vCPUs (AMD EPYC).", "Our DFT code, r²SCAN DFPT Γ-point phonons, permittivity and Born charges with their ground state (7 atoms, 7×7×7 k-mesh, further k-points of its own for the field's response): 45 s on 16 vCPUs (AMD EPYC).", "pydefect, finite-size charge corrections, 13 runs: 2 to 4 s each on 4 vCPUs, summing to 32 s.", "Its runs, timed or not, include those on the perfect crystal, and the semilocal search for the defect's structures."]}}